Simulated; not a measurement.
{"formula": "MgHgSe2", "space_group": "C2/m", "property": "Bader charges", "method": {"name": "r²SCAN+rVV10, with Bader's analysis of the density", "program": "our DFT code", "known_error": "In our tests on over 100 crystals, our DFT code's and VASP's mean charges of an element differed by 0.01 e in the median, and by about 0.3 e at most, in perchlorates, where our DFT code's match a calculation with all the electrons."}, "notes": ["A Bader charge is not an oxidation state: in a salt it's usually smaller, and in an alloy it also counts how the atoms share the space.", "Our own script averages the atoms' charges, and gives any maximum of the density on a bond between two like atoms of a non-metal or metalloid to those atoms.", "The values leave out spin–orbit coupling.", "The remaining notes are on the crystal's structure and ground state.", "Without spin–orbit coupling, a narrow gap in r²SCAN+rVV10 of a compound of Sb, Te, Hg or Tl can be too wide as well as too narrow."], "caution": "The crystal's structure or ground state is in some doubt; see the notes after the results.", "values": {"mean_charges_e": {"Mg": 1.67, "Hg": 0.43, "Se": -1.05}, "mean_basin_volumes_Å3": {"Mg": 6.3, "Hg": 26.1, "Se": 32.4}}, "structure": {"cell": {"a": 7.319, "b": 3.928, "c": 6.783, "beta": 85.23}, "sites": [["Mg", "2a", 0, 0, 0], ["Hg", "2d", 0, 0.5, 0.5], ["Se", "4i", 0.32, 0, 0.2079]], "relaxed_in": "r²SCAN+rVV10", "starting_structure": "a calculated one from the Alexandria database"}, "ground_state": {"method": "r²SCAN+rVV10", "program": "our DFT code", "energy_above_hull_meV_per_atom": 75, "magnetic_order": "none"}, "notes_on_the_results": {"notes": ["The remaining notes are on the crystal's structure and ground state.", "The crystal's relaxation moved far from the starting structure.", "Another structure of this formula, one from Alexandria in space group Pmn2_1, lies 40 meV per atom below the crystal."]}, "run_times": {"this_property": ["Our DFT code, r²SCAN+rVV10 single point with Bader charges (4 atoms, 400 k-points): 14 s on 4 vCPUs (AMD EPYC)."]}}